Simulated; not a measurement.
{"formula": "ErFe5P3", "space_group": "Pnma", "property": "magnetic ground state among collinear orders", "method": {"name": "r²SCAN", "program": "our DFT code", "known_error": "On metals of V to Ni other than oxides and halides in our tests, it told rightly whether a magnet has a net moment or is an antiferromagnet in 82 of 96, made strong magnets' net moments 14% too large on average, and gave moments to 13 of 22 that have no magnetic order. Its competing phases and elements may have used any of our builds. Put on one zero, their energies agreed within 0.13 meV per atom in nine of ten, but about one magnetic run in fifty ended in another state."}, "notes": ["The moments are spins alone, and a site's is that within a sphere whose radius is about 0.4 of its atom's shortest bond.", "A label such as Fe1 counts that element's sites, in the structure's order.", "Er is calculated as trivalent, with its 4f electrons held in the core, so their moment and levels are left out. Its PAW file is pslibrary's, regenerated with an added f projector that was set by agreement with VASP.", "r²SCAN puts the magnetic metals Cr, Fe and Co too low in energy beside many of their compounds, so one that has been made can seem unstable, most of all where that element is among its competing phases.", "Plain r²SCAN's moments in the antiferromagnetic metals that we tested were about right where the measured ones are large, but 1 to 2 μB too high where those are about 2 μB or less. Plain r²SCAN also gives moments, small or large, to many metals that have no magnetic order."], "caution": "Some of these results are doubtful; see the notes after them.", "structure": {"cell": {"a": 12.247, "b": 3.606, "c": 10.703}, "sites": [["Er", "4c", 0.2079, 0.25, 0.0867], ["Fe", "4c", 0.1832, 0.25, 0.789], ["Fe", "4c", 0.1903, 0.25, 0.38], ["Fe", "4c", 0.4349, 0.25, 0.9632], ["Fe", "4c", 0.4763, 0.25, 0.2202], ["Fe", "4c", 0.4959, 0.25, 0.5891], ["P", "4c", 0.1165, 0.25, 0.5877], ["P", "4c", 0.3782, 0.25, 0.7615], ["P", "4c", 0.3795, 0.25, 0.4123]], "relaxed_in": "r²SCAN", "starting_structure": "a calculated one from the Materials Project"}, "values": {"magnetic_order_without_4f_moments": "antiferromagnetic", "kind_of_order_is_decided_in_this_method": true, "net_moment_without_4f_moments_μB_per_formula_unit": 0.0, "site_moments_without_4f_moments_μB": {"Fe1": [2.48, -2.48], "Fe2": [2.44, -2.44], "Fe3": [2.24, -2.24], "Fe4": [2.89, -2.89], "Fe5": [2.52, -2.52], "P1": [0.03, -0.03]}, "list_of_orders": [{"order": "the ground state's order (spins opposed in none of the Fe2–Fe3 pairs at 2.53 Å, none of the Fe1–Fe2 pairs at 2.57 Å and all of the Fe3–Fe4 pairs at 2.80 Å)", "energy_meV_per_magnetic_atom": -91}, {"order": "spins opposed in all of the Fe2–Fe3 pairs at 2.53 Å, none of the Fe1–Fe2 pairs at 2.57 Å and all of the Fe3–Fe4 pairs at 2.80 Å", "energy_meV_per_magnetic_atom": -21}, {"order": "parallel spins", "energy_meV_per_magnetic_atom": 0}]}, "ground_state": {"method": "r²SCAN", "program": "our DFT code", "energy_above_hull_meV_per_atom": 10}, "notes_on_the_results": {"notes": ["By their coarse meshes of k-points, the list's energies can be several meV off.", "Spins are parallel out to 2.76 Å, and opposed in all of the Fe3–Fe4 pairs at 2.80 Å and in all of the Fe2–Fe4 pairs at 2.83 Å.", "This is the lowest state found from 107 collinear starts. The list's distances and energies, per Fe, are from rougher runs with fewer k-points, on one structure close to the final one. With the two compared states relaxed and with the full k-points, this state lies 52 meV per Fe below the state whose large Fe spins are parallel. The list leaves out further states, from +5.6 up."]}}